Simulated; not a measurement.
{"formula": "HTeO3", "space_group": "Pna2_1", "property": "point defect", "of": {"defect": "F on O's site", "site": ["O", "4a", 0.0492, 0.546, 0.4057]}, "method": {"name": "r²SCAN+rVV10 supercell at one k-point, searched from several starting structures in PBEsol, corrected for its size, and set against HSE06's band edges", "program": "VASP 6.6.1, with our DFT code for the band edges and the permittivity, and pydefect 0.10.1 for the correction"}, "notes": ["The remaining notes are on the crystal's structure and ground state.", "The gap in r²SCAN+rVV10 is typically 20 to 30% too narrow, by our tests."], "caution": "Some of these results are doubtful; see the notes after them.", "structure": {"cell": {"a": 12.017, "b": 8.018, "c": 4.726}, "sites": [["H", "4a", 0.2224, 0.1145, 0], ["H", "4a", 0.2495, 0.385, 0.1966], ["Te", "4a", 0.0603, 0.6404, 0.0437], ["Te", "4a", 0.1104, 0.0343, 0.4099], ["O", "4a", 0.0152, 0.9073, 0.6687], ["O", "4a", 0.0492, 0.546, 0.4057], ["O", "4a", 0.0762, 0.2349, 0.6123], ["O", "4a", 0.1484, 0.838, 0.2204], ["O", "4a", 0.209, 0.1693, 0.1837], ["O", "4a", 0.2323, 0.0048, 0.6764]], "relaxed_in": "r²SCAN+rVV10", "starting_structure": "a calculated one from the Materials Project"}, "values": {"host_band_gap_eV": 3.96, "stable_charges": null, "transition_levels": [{"charges": "+1/0", "above_valence_band_eV": null, "below_conduction_band_eV": null}, {"charges": "0/-1", "above_valence_band_eV": null, "below_conduction_band_eV": null}], "formation_energy_with_fermi_level_at_valence_band_top_eV": {"+1": -1.43, "0": null, "-1": 3.63}, "formation_energy_with_fermi_level_in_mid_gap_eV": null, "growth_for_these_energies": {"chemical_potentials_from_elements_at_0_K_eV": {"F": -2.6, "O": -0.95}, "in_equilibrium_with": ["solid H₂O from the Materials Project", "solid TeO₂ from the Materials Project", "solid Te₂O₃F₂ from the Materials Project"]}, "unpaired_electrons": {"+1": 0, "0": 1, "-1": 0}}, "ground_state": {"method": "r²SCAN+rVV10", "program": "our DFT code", "energy_above_hull_meV_per_atom": 0, "magnetic_order": "none"}, "notes_on_the_results": {"notes": ["Charges from +1 to −1 were calculated, in a supercell of 80 atoms whose images lie 9.3 Å apart. There, at one mean-value k-point, away from Γ, VASP relaxed 13 defect structures with PBEsol, and then, with r²SCAN+rVV10, the best at each charge that the defect held. A relaxation stops, often at its first step in the second functional, once it is predicted to gain under 4 meV more in the first or 8 meV in the second, and that gain is counted. One that runs out of steps may have up to 50 meV left. The size correction (after Kumagai and Oba) uses a static permittivity of 9.2 to 14.8 by axis. Of three sites it is on the one that is lowest at a charge of +1, by 0.16 and 0.17 eV in PBEsol. Its other charges were started only there, and on another site its levels may differ. Of the six sites that O has, only three were calculated.", "Aligned by the mean electrostatic potential, HSE06's valence-band top lies 0.57 eV below r²SCAN+rVV10's, and its conduction-band bottom 0.36 eV above r²SCAN+rVV10's, whose gap is 3.03 eV with the supercell's settings. These values leave out spin–orbit coupling, which hardly changes the ground state's gap. Unless it is said below, a deep level stays put while those edges move, so its depth changes by that edge's shift.", "The charges' crossing (+1/−1) lies 2.53 eV above the valence-band top.", "At a charge of +1, it has 1 Te at 1.94 Å, where O had 2 Te at 1.88 to 2.10 Å (of which 1 Te is now 2.48 Å away). At a charge of −1, it has 1 Te at 1.97 Å, where O had 2 Te at 1.88 to 2.10 Å (of which 1 Te is now 2.59 Å away), and lies 0.3 Å off the site. At a charge of 0 the defect has the localised electron. 26% of its orbital is on one Te, with 59% in all on six O nearby. The Te's 6 bonds to O, of 1.90 to 1.96 Å, lengthen by between 0.06 and 0.19 Å.", "By these energies the crystal can't form from H₂ and O₂ at 1000 K and 1 bar (−0.71 eV for H and −1.10 eV for O), so the growth that needs the least of those gases is taken, whether or not it is the best.", "The following capture's numbers are only for information, and aren't settled, since the energy of one of its two charges isn't. At a charge of 0 the defect can capture a hole from the valence-band top, which frees 2.33 eV. The atoms then move, by 2.5 amu^½ Å in mass-weighted distance, and give 1.42 eV to phonons, so the emission peaks at 0.92 eV. Of that relaxation, 0.33 eV is the correction for the cell's size, mostly for the ions' polarisation beyond it. The motion and its forces are only those within the cell. By the forces that set off that motion, the phonons' mean energy is 75 meV, and so the Huang–Rhys factor is 19. That makes the band 0.77 eV wide at half its height in the cold, and 0.81 eV at 300 K. The two states' parabolas cross 0.15 eV up, which is the classical barrier to capture without light. Any error in HSE06's gap passes into these energies.", "At a charge of 0 the electron is loosely trapped. In our tests such ones came out up to 1.1 eV deeper than in HSE06, so that charge's energy and levels aren't settled. That charge may be the lowest in mid-gap, so the energy there isn't settled.", "These numbers aren't settled, and are only for information. The charges that came out stable are +1, 0 and −1. With the Fermi level at the valence-band top, the formation energy came out at 0.90 eV at a charge of 0. A localised carrier's energy is from an orbital of the distorted cell without it, and moves with its band edge from r²SCAN to HSE06. Counted from the valence-band top, the runs put the level (+1/0) at 2.33 eV and the level (0/−1) at 2.72 eV. In mid-gap the formation energy came out at 0.55 eV.", "With the Fermi level less than 1.43 eV above the valence-band top, or less than 0.34 eV below the conduction-band bottom, its energy is below zero, so it would form until it had pushed the Fermi level back.", "Only the nearest neighbours are listed, so longer bonds may be left out. HSE06 often makes so wide a gap too narrow, by a few tenths of an eV or, in the widest, by over 2 eV, so levels may lie further from one edge or both than is given, and one just inside the true gap may be missed. The edges' error also passes into the formation energies of charged states, and of those with a shallow or localised carrier.", "The remaining notes are on the crystal's structure and ground state.", "Only estimates put some other structures of this formula higher, so one may still be lower. They rest partly on a stored DFT result in our DFT code's r²SCAN+D4, shifted by a fit to the scale of our DFT code's r²SCAN+rVV10, and partly on a structure that a learned potential relaxed, and DFT didn't."], "on_the_method": {"known_error": "Twenty donors' levels were 0.15 eV from measured ones on average, but the seven deeper than 0.1 eV were 0.4 off and the worst 1.4; formation energies were 0.5 eV off for Schottky and Frenkel pairs, nearly all in halides, and a like calculation of neutral oxygen vacancies was 0.8 eV off."}}, "run_times": {"this_property": ["Our DFT code, r²SCAN single point (40 atoms, 24 k-points): 26 s on 4 vCPUs (AMD EPYC).", "Our DFT code, r²SCAN single point (40 atoms, 96 k-points): 20 s on 16 vCPUs (AMD EPYC).", "Our DFT code, r²SCAN single point with band energies, 4 runs (40 atoms): from 10 s (24 k-points, bands at 7 k-points) to 26 s (24 k-points, bands at 44 k-points) on 16 vCPUs, summing to 62 s.", "Our DFT code, HSE06 single point with band energies (40 atoms, 18 k-points, bands at 2 k-points): 4.5 min on 16 vCPUs (Intel Xeon).", "Our DFT code, r²SCAN DFPT Γ-point phonons, permittivity and Born charges with their ground state (40 atoms, 24 k-points, further k-points of its own for the field's response): 4.7 min on 16 vCPUs (Intel Xeon).", "pydefect, finite-size charge corrections, 20 runs: 2 to 4 s each on 4 vCPUs (AMD EPYC), summing to 45 s.", "Its runs, timed or not, include those on the perfect crystal, and any on an element, but not those behind its hull of competing phases."]}}